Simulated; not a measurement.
{"formula": "NiIn(BO3)2", "space_group": "P-1", "property": "magnetic ordering temperature, exchange couplings and magnons", "method": {"name": "r²SCAN+U (U = 2.4 eV on Ni) fit to collinear orders' energies, with a classical Monte Carlo", "program": "The DFT code and UppASD 6.0.2", "known_error": "On oxides and fluorides with a U it was mostly too low, and came within a quarter of the measured ordering temperature for 7 of 9 in our first test but only 1 of 11 in a second, where it gave 0.1 to 2 times the measured one, and it was far too high for a ferromagnetic iodide."}, "notes": ["The couplings are from the energies of collinear orders, with the relaxed crystal held. 22 runs were made, in cells of up to 40 atoms. The k-meshes have 50 to 100 points.", "The magnons are from linear spin-wave theory without anisotropy.", "The Curie–Weiss temperature is much rougher than an ordering temperature, and can have the wrong sign where couplings compete.", "A coupling's neighbours are the number of such pairs that an atom of its first site has, on average.", "With the same couplings, quantum spins S would have mean-field and Curie–Weiss temperatures (S + 1)/S times as large as these classical ones.", "With a U the couplings and magnons may still be too strong. Classical spins order too low, which can hide that in the temperature.", "The remaining notes are on the crystal's structure and ground state.", "In our tests on oxides, the gap in r²SCAN with a U missed measured ones by 0.5 eV on average, and was about as often too wide as too narrow.", "r²SCAN+U can choose the wrong magnetic order, or give one to a crystal that really has none.", "With a U, an order of the d orbitals can distort a crystal far more than it really does."], "structure": {"cell": {"a": 4.61, "b": 4.672, "c": 5.579, "alpha": 90.05, "beta": 113.81, "gamma": 118.19}, "sites": [["Ni", "1a", 0, 0, 0], ["In", "1g", 0, 0.5, 0.5], ["B", "2i", 0.4955, 0.7519, 0.2261], ["O", "2i", 0.2046, 0.966, 0.7706], ["O", "2i", 0.2102, 0.7757, 0.2311], ["O", "2i", 0.4862, 0.4578, 0.2432]], "relaxed_in": "r²SCAN+U (U = 2.4 eV on Ni)", "starting_structure": "a calculated one from the Alexandria database"}, "values": {"neel_temperature_K": 9.6, "mean_field_temperature_K": 17, "curie_weiss_temperature_K": -15, "model_keeps_the_order": true, "magnon_bandwidth_meV": 11, "fastest_magnon_speed_km_per_s": 4.6, "slowest_magnon_speed_km_per_s": 1.0, "mean_spins_with_what_they_induce_μB": {"Ni": 1.0}, "chief_couplings": [{"pair": "Ni–Ni", "distance_Å": 4.61, "neighbours": 2, "spins": "opposed", "J_meV": -0.75}, {"pair": "Ni–Ni", "distance_Å": 4.67, "neighbours": 2, "spins": "opposed", "J_meV": -1.41}, {"pair": "Ni–Ni", "distance_Å": 4.77, "neighbours": 2, "spins": "parallel", "J_meV": 0.17}, {"pair": "Ni–Ni", "distance_Å": 5.58, "neighbours": 2, "spins": "parallel", "J_meV": 0.09}, {"pair": "Ni–Ni", "distance_Å": 5.62, "neighbours": 2, "spins": "opposed", "J_meV": 0.17}, {"pair": "Ni–Ni", "distance_Å": 5.75, "neighbours": 2, "spins": "parallel", "J_meV": 0.15}, {"pair": "Ni–Ni", "distance_Å": 7.27, "neighbours": 2, "spins": "opposed", "J_meV": -0.08}, {"pair": "Ni–Ni", "distance_Å": 7.96, "neighbours": 2, "spins": "parallel", "J_meV": -0.24}, {"pair": "Ni–Ni", "distance_Å": 9.22, "neighbours": 2, "spins": "parallel", "J_meV": -0.02}]}, "ground_state": {"method": "r²SCAN+U", "program": "dft", "energy_above_hull_meV_per_atom": 58, "magnetic_order": "antiferromagnetic"}, "notes_on_the_results": {"notes": ["They are fitted to E = −Σ J e·e over pairs of unit vectors, so a positive J favours parallel spins. There are 11 couplings, out to 9.2 Å, which take in those of longer bonds. Of the couplings, 2 are too small to tell from none, and taken as none. The fit has no separate term for 8 bonds within that reach. The fit misses the energies by 0.01 meV per spin, where those energies span 4.8 meV per spin.", "All of one atom's couplings add up to: Ni +4.43 meV. In such a sum each counts as positive where it favours this order. In the model, parallel spins lie 4.1 meV per spin above this order, with the structure held.", "In the model this order is stable against every small turn, so no spiral, canting or other order lies lower.", "The remaining notes are on the crystal's structure and ground state.", "The crystal's relaxation began in space group R-3 with 10 atoms in the primitive cell, and didn't keep that symmetry."]}, "run_times": {"this_property": ["r²SCAN+U single point, 22 runs (spin-polarised): from 15 s (20 atoms, 100 k-points) to 43 s (40 atoms, 50 k-points) on 16 vCPUs (AMD EPYC), summing to 10 min.", "UppASD, classical Heisenberg Monte Carlo temperature scan with the model's ground state and spin waves (2 spins and 18 couplings per cell, supercells of some thousands of spins): 16 s on 16 vCPUs (Intel Xeon).", "Together these used 2.8 vCPU-hours."]}}